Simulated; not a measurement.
{"material": "amorphous Be₀.₈Ti₀.₂O₁.₀₃N₀.₁₁ on GaN", "family": "amorphous insulators on GaN and silicon carbide", "design": {"channel": "GaN", "host": "Be", "guest": "Ti", "share": 0.2, "nitrogen": 0.1}, "what": "one periodic stack of amorphous Be₀.₈Ti₀.₂O₁.₀₃N₀.₁₁ and GaN(0001), with two interfaces", "formula": "Be52Ga120Ti13H18N128O75", "method": "Quenched from the melt with the learned potential PET-MAD, and partly relaxed in r²SCAN with the channel's inner planes held. The barriers use this stack's line-up, HSE06 edges for the channel, and dielectric-dependent PBE0 edges for the vibrating glass. The channel is two mirrored halves, whose backs are capped with hydrogen and face each other across a gap.", "check_against_measurements": {"summary": "Barriers for holes were compared with 18 photoemission values from three groups, mostly of simple oxides on GaN. A change of insulator within one group's values was 0.63 eV off, against 1.03 eV for predicting no change, but among the metal oxides alone it was hardly better than predicting no change. Barriers for electrons failed the same check (1.6 eV off, no better than no change), and oxynitrides, the interface's own dipole and the other properties are unchecked.", "properties": {"barrier for holes": {"bar": "missed, with an error in a change of 0.63 eV, where 0.5 was allowed and predicting no change gives 1.03", "least_change_taken_as_resolved": "0.65 eV"}}, "failed": {"barrier for electrons": "an error in a change of 1.63 eV, against a bar of 0.50 and 1.60 for predicting no change"}}, "known_limit": "Against 12 measured cases on GaN and SiC, ten of this method's conduction edges were within about 0.8 eV, as often high as low. MgO's was about 3 eV too low, and that of an oxide of Al and Ti 1.5 eV too high. So a change in the barrier for electrons between insulators was no better than predicting none.", "caveats": ["By our own rule, a cell is partly crystallised if its cations' strongest Bragg peak is over half a perfect crystal's. Glassy ones have 0.15 to 0.4 of it, and some lie between.", "The hybrid's gaps of these glasses can miss those of real films by about 2 eV either way. Silica's is 9.9 eV against a measured 8.9 (Afanas'ev and Stesmans, 2000), and MgO's barriers on GaN are 2.3 eV for holes and 0.1 for electrons, against a measured 1.2 and 2.8 (Supardan and colleagues, 2019)."], "quench_ps": 14.4, "partly_crystallised": false, "strongest_bragg_peak_of_the_cations": 0.137, "barriers_ev": {"electrons": 1.875, "holes": 0.564}, "r2scan_gap_at_one_k_point_ev": 1.23, "largest_force_left_ev_angstrom": 0.065, "structure_from_learned_potential": {"lattice_angstrom": [[9.567, 5.524, 0.0], [-9.567, 5.524, 0.0], [0.0, 0.0, 44.468]], "sites_fractional": [["Ga", 0.9991, 0.4986, 0.6322], ["Ga", 0.1701, 0.8377, 0.6299], ["Ga", 0.0012, 0.0027, 0.6229], ["Ga", 0.1734, 0.344, 0.6326], ["Ga", 0.3376, 0.6697, 0.6307], ["Ga", 0.3349, 0.166, 0.6329], ["Ga", 0.5018, 0.5041, 0.6308], ["Ga", 0.6633, 0.838, 0.6314], ["Ga", 0.4965, 0.9976, 0.6309], ["Ga", 0.6629, 0.3362, 0.6285], ["Ga", 0.8378, 0.6664, 0.6305], ["Ga", 0.8412, 0.1754, 0.6301], ["N", 0.1661, 0.6668, 0.6179], ["N", 0.3339, 0.0038, 0.6155], ["N", 0.1694, 0.1719, 0.6183], ["N", 0.3369, 0.5039, 0.6153], ["N", 0.5003, 0.8358, 0.6148], ["N", 0.4944, 0.3331, 0.616], ["N", 0.6724, 0.6733, 0.618], ["N", 0.8339, 0.0028, 0.6161], ["N", 0.6671, 0.1679, 0.6179], ["N", 0.8343, 0.4993, 0.6153], ["N", 0.0012, 0.8357, 0.6155], ["N", 0.0067, 0.3383, 0.6161], ["Ga", 0.1667, 0.6659, 0.5732], ["Ga", 0.3338, 0.0009, 0.5724], ["Ga", 0.1698, 0.1701, 0.5725], ["Ga", 0.334, 0.5008, 0.5724], ["Ga", 0.4995, 0.8333, 0.572], ["Ga", 0.4987, 0.3332, 0.5724], ["Ga", 0.6672, 0.6676, 0.5732], ["Ga", 0.8313, 0.9998, 0.5717], ["Ga", 0.666, 0.1662, 0.573], ["Ga", 0.8341, 0.4997, 0.5721], ["Ga", 0.0001, 0.8319, 0.5714], ["Ga", 0.0016, 0.3347, 0.5726], ["N", 0.0, 0.5, 0.5582], ["N", 0.1667, 0.8333, 0.5582], ["N", 0.0, 0.0, 0.5582], ["N", 0.1667, 0.3333, 0.5582], ["N", 0.3333, 0.6667, 0.5582], ["N", 0.3333, 0.1667, 0.5582], ["N", 0.5, 0.5, 0.5582], ["N", 0.6667, 0.8333, 0.5582], ["N", 0.5, 0.0, 0.5582], ["N", 0.6667, 0.3333, 0.5582], ["N", 0.8333, 0.6667, 0.5582], ["N", 0.8333, 0.1667, 0.5582], ["Ga", 0.0, 0.5, 0.5141], ["Ga", 0.1667, 0.8333, 0.5141], ["Ga", 0.0, 0.0, 0.5141], ["Ga", 0.1667, 0.3333, 0.5141], ["Ga", 0.3333, 0.6667, 0.5141], ["Ga", 0.3333, 0.1667, 0.5141], ["Ga", 0.5, 0.5, 0.5141], ["Ga", 0.6667, 0.8333, 0.5141], ["Ga", 0.5, 0.0, 0.5141], ["Ga", 0.6667, 0.3333, 0.5141], ["Ga", 0.8333, 0.6667, 0.5141], ["Ga", 0.8333, 0.1667, 0.5141], ["N", 0.1667, 0.6667, 0.4998], ["N", 0.3333, 1.0, 0.4998], ["N", 0.1667, 0.1667, 0.4998], ["N", 0.3333, 0.5, 0.4998], ["N", 0.5, 0.8333, 0.4998], ["N", 0.5, 0.3333, 0.4998], ["N", 0.6667, 0.6667, 0.4998], ["N", 0.8333, 1.0, 0.4998], ["N", 0.6667, 0.1667, 0.4998], ["N", 0.8333, 0.5, 0.4998], ["N", 0.0, 0.8333, 0.4998], ["N", 1.0, 0.3333, 0.4998], ["Ga", 0.1667, 0.6667, 0.4557], ["Ga", 0.3333, 1.0, 0.4557], ["Ga", 0.1667, 0.1667, 0.4557], ["Ga", 0.3333, 0.5, 0.4557], ["Ga", 0.5, 0.8333, 0.4557], ["Ga", 0.5, 0.3333, 0.4557], ["Ga", 0.6667, 0.6667, 0.4557], ["Ga", 0.8333, 1.0, 0.4557], ["Ga", 0.6667, 0.1667, 0.4557], ["Ga", 0.8333, 0.5, 0.4557], ["Ga", 0.0, 0.8333, 0.4557], ["Ga", 1.0, 0.3333, 0.4557], ["N", 0.0, 0.5, 0.4414], ["N", 0.1667, 0.8333, 0.4414], ["N", 0.0, 0.0, 0.4414], ["N", 0.1667, 0.3333, 0.4414], ["N", 0.3333, 0.6667, 0.4414], ["N", 0.3333, 0.1667, 0.4414], ["N", 0.5, 0.5, 0.4414], ["N", 0.6667, 0.8333, 0.4414], ["N", 0.5, 0.0, 0.4414], ["N", 0.6667, 0.3333, 0.4414], ["N", 0.8333, 0.6667, 0.4414], ["N", 0.8333, 0.1667, 0.4414], ["Ga", 0.0, 0.5, 0.3973], ["Ga", 0.1667, 0.8333, 0.3973], ["Ga", 0.0, 0.0, 0.3973], ["Ga", 0.1667, 0.3333, 0.3973], ["Ga", 0.3333, 0.6667, 0.3973], ["Ga", 0.3333, 0.1667, 0.3973], ["Ga", 0.5, 0.5, 0.3973], ["Ga", 0.6667, 0.8333, 0.3973], ["Ga", 0.5, 0.0, 0.3973], ["Ga", 0.6667, 0.3333, 0.3973], ["Ga", 0.8333, 0.6667, 0.3973], ["Ga", 0.8333, 0.1667, 0.3973], ["N", 0.1667, 0.6667, 0.3829], ["N", 0.3333, 1.0, 0.3829], ["N", 0.1667, 0.1667, 0.3829], ["N", 0.3333, 0.5, 0.3829], ["N", 0.5, 0.8333, 0.3829], ["N", 0.5, 0.3333, 0.3829], ["N", 0.6667, 0.6667, 0.3829], ["N", 0.8333, 1.0, 0.3829], ["N", 0.6667, 0.1667, 0.3829], ["N", 0.8333, 0.5, 0.3829], ["N", 0.0, 0.8333, 0.3829], ["N", 1.0, 0.3333, 0.3829], ["H", 0.3333, 1.0, 0.36], ["H", 0.1667, 0.1667, 0.36], ["H", 0.3333, 0.5, 0.36], ["H", 0.5, 0.8333, 0.36], ["H", 0.6667, 0.6667, 0.36], ["H", 0.6667, 0.1667, 0.36], ["H", 0.8333, 0.5, 0.36], ["H", 0.0, 0.8333, 0.36], ["H", 1.0, 0.3333, 0.36], ["Ga", 0.9934, 0.4945, 0.9998], ["Ga", 0.1616, 0.8284, 0.0007], ["Ga", 0.994, 0.9923, 0.9993], ["Ga", 0.1651, 0.3325, 0.0025], ["Ga", 0.3284, 0.6614, 0.9985], ["Ga", 0.328, 0.166, 0.0015], ["Ga", 0.4959, 0.5019, 0.0005], ["Ga", 0.6666, 0.8284, 0.9991], ["Ga", 0.4993, 0.9979, 0.9999], ["Ga", 0.6629, 0.3309, 0.0022], ["Ga", 0.8294, 0.6604, 0.0031], ["Ga", 0.8269, 0.1597, 0.0025], ["N", 0.162, 0.6611, 0.0135], ["N", 0.3309, 0.9981, 0.0131], ["N", 0.1599, 0.1608, 0.0146], ["N", 0.3301, 0.4998, 0.0159], ["N", 0.4972, 0.8284, 0.0128], ["N", 0.4953, 0.3332, 0.0145], ["N", 0.6643, 0.6637, 0.0151], ["N", 0.829, 0.9947, 0.0148], ["N", 0.6622, 0.1647, 0.0156], ["N", 0.8301, 0.4941, 0.0159], ["N", 0.9972, 0.8286, 0.0162], ["N", 0.9958, 0.3295, 0.0144], ["Ga", 0.1663, 0.6657, 0.058], ["Ga", 0.3332, 0.9996, 0.0582], ["Ga", 0.1652, 0.1653, 0.0586], ["Ga", 0.3335, 0.5007, 0.0589], ["Ga", 0.4998, 0.8322, 0.0576], ["Ga", 0.4995, 0.334, 0.0587], ["Ga", 0.6663, 0.6666, 0.0588], ["Ga", 0.833, 0.9986, 0.0585], ["Ga", 0.666, 0.1664, 0.0591], ["Ga", 0.8335, 0.4994, 0.0593], ["Ga", 1.0, 0.8333, 0.0591], ["Ga", 0.9996, 0.3333, 0.0586], ["N", 0.0, 0.5, 0.0728], ["N", 0.1667, 0.8333, 0.0728], ["N", 0.0, 0.0, 0.0728], ["N", 0.1667, 0.3333, 0.0728], ["N", 0.3333, 0.6667, 0.0728], ["N", 0.3333, 0.1667, 0.0728], ["N", 0.5, 0.5, 0.0728], ["N", 0.6667, 0.8333, 0.0728], ["N", 0.5, 0.0, 0.0728], ["N", 0.6667, 0.3333, 0.0728], ["N", 0.8333, 0.6667, 0.0728], ["N", 0.8333, 0.1667, 0.0728], ["Ga", 0.0, 0.5, 0.1168], ["Ga", 0.1667, 0.8333, 0.1168], ["Ga", 0.0, 0.0, 0.1168], ["Ga", 0.1667, 0.3333, 0.1168], ["Ga", 0.3333, 0.6667, 0.1168], ["Ga", 0.3333, 0.1667, 0.1168], ["Ga", 0.5, 0.5, 0.1168], ["Ga", 0.6667, 0.8333, 0.1168], ["Ga", 0.5, 0.0, 0.1168], ["Ga", 0.6667, 0.3333, 0.1168], ["Ga", 0.8333, 0.6667, 0.1168], ["Ga", 0.8333, 0.1667, 0.1168], ["N", 0.1667, 0.6667, 0.1312], ["N", 0.3333, 1.0, 0.1312], ["N", 0.1667, 0.1667, 0.1312], ["N", 0.3333, 0.5, 0.1312], ["N", 0.5, 0.8333, 0.1312], ["N", 0.5, 0.3333, 0.1312], ["N", 0.6667, 0.6667, 0.1312], ["N", 0.8333, 1.0, 0.1312], ["N", 0.6667, 0.1667, 0.1312], ["N", 0.8333, 0.5, 0.1312], ["N", 0.0, 0.8333, 0.1312], ["N", 1.0, 0.3333, 0.1312], ["Ga", 0.1667, 0.6667, 0.1752], ["Ga", 0.3333, 1.0, 0.1752], ["Ga", 0.1667, 0.1667, 0.1752], ["Ga", 0.3333, 0.5, 0.1752], ["Ga", 0.5, 0.8333, 0.1752], ["Ga", 0.5, 0.3333, 0.1752], ["Ga", 0.6667, 0.6667, 0.1752], ["Ga", 0.8333, 1.0, 0.1752], ["Ga", 0.6667, 0.1667, 0.1752], ["Ga", 0.8333, 0.5, 0.1752], ["Ga", 0.0, 0.8333, 0.1752], ["Ga", 1.0, 0.3333, 0.1752], ["N", 0.0, 0.5, 0.1896], ["N", 0.1667, 0.8333, 0.1896], ["N", 0.0, 0.0, 0.1896], ["N", 0.1667, 0.3333, 0.1896], ["N", 0.3333, 0.6667, 0.1896], ["N", 0.3333, 0.1667, 0.1896], ["N", 0.5, 0.5, 0.1896], ["N", 0.6667, 0.8333, 0.1896], ["N", 0.5, 0.0, 0.1896], ["N", 0.6667, 0.3333, 0.1896], ["N", 0.8333, 0.6667, 0.1896], ["N", 0.8333, 0.1667, 0.1896], ["Ga", 0.0, 0.5, 0.2336], ["Ga", 0.1667, 0.8333, 0.2336], ["Ga", 0.0, 0.0, 0.2336], ["Ga", 0.1667, 0.3333, 0.2336], ["Ga", 0.3333, 0.6667, 0.2336], ["Ga", 0.3333, 0.1667, 0.2336], ["Ga", 0.5, 0.5, 0.2336], ["Ga", 0.6667, 0.8333, 0.2336], ["Ga", 0.5, 0.0, 0.2336], ["Ga", 0.6667, 0.3333, 0.2336], ["Ga", 0.8333, 0.6667, 0.2336], ["Ga", 0.8333, 0.1667, 0.2336], ["N", 0.1667, 0.6667, 0.248], ["N", 0.3333, 1.0, 0.248], ["N", 0.1667, 0.1667, 0.248], ["N", 0.3333, 0.5, 0.248], ["N", 0.5, 0.8333, 0.248], ["N", 0.5, 0.3333, 0.248], ["N", 0.6667, 0.6667, 0.248], ["N", 0.8333, 1.0, 0.248], ["N", 0.6667, 0.1667, 0.248], ["N", 0.8333, 0.5, 0.248], ["N", 0.0, 0.8333, 0.248], ["N", 1.0, 0.3333, 0.248], ["H", 0.3333, 1.0, 0.271], ["H", 0.1667, 0.1667, 0.271], ["H", 0.3333, 0.5, 0.271], ["H", 0.5, 0.8333, 0.271], ["H", 0.6667, 0.6667, 0.271], ["H", 0.6667, 0.1667, 0.271], ["H", 0.8333, 0.5, 0.271], ["H", 0.0, 0.8333, 0.271], ["H", 1.0, 0.3333, 0.271], ["N", 0.9738, 0.9446, 0.9587], ["Be", 0.3214, 0.9811, 0.6835], ["Be", 0.87, 0.5629, 0.8798], ["O", 0.3213, 0.843, 0.9235], ["Be", 0.8089, 0.4989, 0.9482], ["O", 0.4266, 0.1095, 0.8525], ["O", 0.3193, 0.9557, 0.7195], ["Ti", 0.8061, 0.4671, 0.6917], ["N", 0.5631, 0.084, 0.7532], ["O", 0.9623, 0.0316, 0.7374], ["O", 0.8471, 0.6482, 0.9616], ["Ti", 0.9979, 0.9109, 0.8111], ["Be", 0.5219, 0.16, 0.8792], ["O", 0.5337, 0.3861, 0.9093], ["O", 0.6053, 0.5511, 0.7654], ["O", 0.1465, 0.9993, 0.8502], ["O", 0.0411, 0.7113, 0.7181], ["O", 0.4466, 0.9553, 0.6705], ["Be", 0.3333, 0.2212, 0.7011], ["N", 0.8327, 0.1865, 0.7628], ["Be", 0.766, 0.9859, 0.8363], ["Ti", 0.0525, 0.2362, 0.8244], ["O", 0.8231, 0.5429, 0.8106], ["O", 0.0943, 0.2311, 0.7747], ["O", 0.5903, 0.6584, 0.9074], ["O", 0.3724, 0.8661, 0.8014], ["Be", 0.3158, 0.7736, 0.8303], ["Be", 0.2154, 0.2314, 0.9467], ["O", 0.1317, 0.6317, 0.8259], ["O", 0.6818, 0.8166, 0.9569], ["Be", 0.463, 0.5055, 0.8963], ["Be", 0.3607, 0.3753, 0.734], ["O", 0.1651, 0.8579, 0.6708], ["N", 0.9417, 0.3139, 0.9125], ["Be", 0.636, 0.8864, 0.7269], ["O", 0.9643, 0.4566, 0.6729], ["O", 0.3107, 0.4572, 0.9126], ["Be", 0.615, 0.4444, 0.7422], ["Be", 0.9242, 0.3169, 0.6934], ["Be", 0.6707, 0.0469, 0.9445], ["O", 0.7365, 0.0454, 0.7169], ["Ti", 0.8498, 0.2885, 0.8747], ["Ti", 0.3442, 0.6298, 0.7499], ["Be", 0.7144, 0.7872, 0.8913], ["Be", 0.5864, 0.6689, 0.9417], ["O", 0.4992, 0.5126, 0.6719], ["O", 0.4826, 0.5367, 0.9602], ["Be", 0.6801, 0.9837, 0.882], ["O", 0.243, 0.3295, 0.8203], ["O", 0.12, 0.1711, 0.9186], ["Be", 0.8653, 0.8879, 0.7515], ["Be", 0.4956, 0.1731, 0.7681], ["N", 0.8742, 0.8185, 0.7825], ["Be", 0.2791, 0.984, 0.8554], ["O", 0.038, 0.3387, 0.7211], ["Ti", 0.0072, 0.3473, 0.766], ["Be", 0.8291, 0.8844, 0.9408], ["Be", 0.7567, 0.0369, 0.6833], ["O", 0.8694, 0.177, 0.6709], ["O", 0.9768, 0.3304, 0.8102], ["O", 0.3813, 0.6775, 0.6707], ["Be", 0.3252, 0.496, 0.9482], ["Ti", 0.0079, 0.6359, 0.7996], ["O", 0.6502, 0.38, 0.6685], ["O", 0.6531, 0.8931, 0.6703], ["N", 0.8755, 0.8888, 0.9042], ["O", 0.2159, 0.3923, 0.6721], ["O", 0.4446, 0.4688, 0.8629], ["Be", 0.1021, 0.1605, 0.7442], ["O", 0.6498, 0.2271, 0.8118], ["Be", 0.4549, 0.9595, 0.7311], ["Be", 0.9757, 0.4806, 0.9204], ["Ti", 0.1243, 0.653, 0.8696], ["Be", 0.6682, 0.3791, 0.8036], ["Be", 0.1751, 0.3547, 0.7057], ["Be", 0.7162, 0.1743, 0.7332], ["Be", 0.4707, 0.9743, 0.9251], ["Be", 0.2937, 0.9411, 0.7938], ["O", 0.6618, 0.355, 0.96], ["O", 0.6745, 0.8558, 0.8643], ["O", 0.7898, 0.3106, 0.7121], ["Be", 0.472, 0.1935, 0.8215], ["O", 0.4311, 0.7333, 0.8354], ["O", 0.5323, 0.0211, 0.9595], ["O", 0.912, 0.7831, 0.841], ["O", 0.1248, 0.809, 0.9597], ["O", 0.4682, 0.3437, 0.7163], ["O", 0.6776, 0.279, 0.8809], ["O", 0.6578, 0.9489, 0.8082], ["Be", 0.5614, 0.7258, 0.8434], ["O", 0.6225, 0.9938, 0.9121], ["O", 0.1227, 0.839, 0.795], ["O", 0.2144, 0.2365, 0.7191], ["O", 0.3636, 0.3589, 0.768], ["N", 0.5175, 0.3664, 0.8202], ["O", 0.8891, 0.6577, 0.6695], ["O", 0.4645, 0.1121, 0.9123], ["Be", 0.3828, 0.3694, 0.8358], ["Be", 0.5019, 0.4014, 0.7842], ["O", 0.0651, 0.2957, 0.865], ["Be", 0.0386, 0.0043, 0.9253], ["O", 0.7137, 0.5243, 0.7155], ["O", 0.1953, 0.3462, 0.9615], ["O", 0.7268, 0.5377, 0.8657], ["Be", 0.2046, 0.8079, 0.7234], ["Ti", 0.6614, 0.712, 0.7835], ["O", 0.597, 0.3368, 0.7678], ["Be", 0.3692, 0.534, 0.6824], ["O", 0.2188, 0.4895, 0.7733], ["Ti", 0.6726, 0.1061, 0.7879], ["O", 0.1394, 0.9474, 0.9112], ["O", 0.3323, 0.1343, 0.6741], ["O", 0.7738, 0.1066, 0.8599], ["Be", 0.8926, 0.2939, 0.9466], ["O", 0.0075, 0.7102, 0.8831], ["Ti", 0.4976, 0.2579, 0.9366], ["O", 0.2256, 0.6977, 0.7413], ["Ti", 0.0117, 0.883, 0.8784], ["O", 0.9309, 0.0409, 0.8253], ["O", 0.8113, 0.1507, 0.9606], ["Ti", 0.1225, 0.3277, 0.9033], ["O", 0.4847, 0.72, 0.7772], ["O", 0.2632, 0.8317, 0.8593], ["O", 0.3034, 0.6267, 0.9573], ["N", 0.6409, 0.6561, 0.8245], ["Be", 0.8604, 0.0886, 0.7391], ["O", 0.9877, 0.5237, 0.7664], ["Be", 0.5804, 0.5029, 0.8446], ["Be", 0.0641, 0.6167, 0.7395], ["O", 0.7112, 0.8311, 0.7449], ["O", 0.8319, 0.4968, 0.9132], ["O", 0.9387, 0.4494, 0.9585], ["Be", 0.9789, 0.7977, 0.9564], ["Be", 0.7803, 0.6382, 0.8331], ["Be", 0.6755, 0.4198, 0.8916], ["Be", 0.4879, 0.8216, 0.8043], ["Be", 0.4796, 0.8333, 0.6828], ["Be", 0.0276, 0.7493, 0.6856], ["O", 0.3408, 0.5051, 0.7197], ["O", 0.4821, 0.8356, 0.7202], ["O", 0.942, 0.4772, 0.8641], ["O", 0.1371, 0.5834, 0.9087], ["Be", 0.2477, 0.3627, 0.7847], ["O", 0.3755, 0.1028, 0.7921], ["Be", 0.206, 0.8783, 0.9303], ["Be", 0.2602, 0.6882, 0.931], ["Be", 0.5699, 0.4451, 0.6908], ["O", 0.3307, 0.1981, 0.9586]]}, "structure_after_r2scan": {"lattice_angstrom": [[9.567, 5.524, 0.0], [-9.567, 5.524, 0.0], [0.0, 0.0, 44.468]], "sites_fractional": [["Ga", 0.9999, 0.4984, 0.6322], ["Ga", 0.1711, 0.8376, 0.6302], ["Ga", 0.0024, 0.003, 0.6235], ["Ga", 0.1749, 0.3443, 0.6327], ["Ga", 0.3389, 0.6695, 0.6309], ["Ga", 0.3362, 0.1655, 0.6331], ["Ga", 0.5033, 0.5041, 0.631], ["Ga", 0.6647, 0.838, 0.6315], ["Ga", 0.4976, 0.9972, 0.631], ["Ga", 0.6643, 0.3366, 0.6289], ["Ga", 0.8396, 0.6665, 0.6308], ["Ga", 0.8425, 0.1754, 0.6302], ["N", 0.1674, 0.6669, 0.618], ["N", 0.335, 0.0036, 0.6155], ["N", 0.1709, 0.172, 0.6183], ["N", 0.3387, 0.5043, 0.6154], ["N", 0.5015, 0.8357, 0.6148], ["N", 0.4959, 0.3332, 0.6162], ["N", 0.674, 0.6734, 0.618], ["N", 0.8351, 0.0031, 0.6161], ["N", 0.6683, 0.1682, 0.618], ["N", 0.8353, 0.4994, 0.6153], ["N", 0.0026, 0.8361, 0.6156], ["N", 0.0081, 0.3384, 0.6161], ["Ga", 0.1669, 0.6659, 0.5735], ["Ga", 0.334, 0.0009, 0.5725], ["Ga", 0.17, 0.1702, 0.5728], ["Ga", 0.3342, 0.501, 0.5726], ["Ga", 0.4996, 0.8333, 0.5722], ["Ga", 0.4988, 0.3333, 0.5727], ["Ga", 0.6675, 0.6677, 0.5735], ["Ga", 0.8315, 0.9999, 0.5719], ["Ga", 0.6661, 0.1663, 0.5732], ["Ga", 0.8342, 0.4998, 0.5723], ["Ga", 0.0002, 0.8319, 0.5717], ["Ga", 0.0019, 0.3349, 0.5728], ["N", 0.0, 0.5, 0.5582], ["N", 0.1667, 0.8333, 0.5582], ["N", 0.0, 0.0, 0.5582], ["N", 0.1667, 0.3333, 0.5582], ["N", 0.3333, 0.6667, 0.5582], ["N", 0.3333, 0.1667, 0.5582], ["N", 0.5, 0.5, 0.5582], ["N", 0.6667, 0.8333, 0.5582], ["N", 0.5, 0.0, 0.5582], ["N", 0.6667, 0.3333, 0.5582], ["N", 0.8333, 0.6667, 0.5582], ["N", 0.8333, 0.1667, 0.5582], ["Ga", 0.0, 0.5, 0.5141], ["Ga", 0.1667, 0.8333, 0.5141], ["Ga", 0.0, 0.0, 0.5141], ["Ga", 0.1667, 0.3333, 0.5141], ["Ga", 0.3333, 0.6667, 0.5141], ["Ga", 0.3333, 0.1667, 0.5141], ["Ga", 0.5, 0.5, 0.5141], ["Ga", 0.6667, 0.8333, 0.5141], ["Ga", 0.5, 0.0, 0.5141], ["Ga", 0.6667, 0.3333, 0.5141], ["Ga", 0.8333, 0.6667, 0.5141], ["Ga", 0.8333, 0.1667, 0.5141], ["N", 0.1667, 0.6667, 0.4998], ["N", 0.3333, 1.0, 0.4998], ["N", 0.1667, 0.1667, 0.4998], ["N", 0.3333, 0.5, 0.4998], ["N", 0.5, 0.8333, 0.4998], ["N", 0.5, 0.3333, 0.4998], ["N", 0.6667, 0.6667, 0.4998], ["N", 0.8333, 1.0, 0.4998], ["N", 0.6667, 0.1667, 0.4998], ["N", 0.8333, 0.5, 0.4998], ["N", 0.0, 0.8333, 0.4998], ["N", 1.0, 0.3333, 0.4998], ["Ga", 0.1667, 0.6667, 0.4557], ["Ga", 0.3333, 1.0, 0.4557], ["Ga", 0.1667, 0.1667, 0.4557], ["Ga", 0.3333, 0.5, 0.4557], ["Ga", 0.5, 0.8333, 0.4557], ["Ga", 0.5, 0.3333, 0.4557], ["Ga", 0.6667, 0.6667, 0.4557], ["Ga", 0.8333, 1.0, 0.4557], ["Ga", 0.6667, 0.1667, 0.4557], ["Ga", 0.8333, 0.5, 0.4557], ["Ga", 0.0, 0.8333, 0.4557], ["Ga", 1.0, 0.3333, 0.4557], ["N", 0.0, 0.5, 0.4414], ["N", 0.1667, 0.8333, 0.4414], ["N", 0.0, 0.0, 0.4414], ["N", 0.1667, 0.3333, 0.4414], ["N", 0.3333, 0.6667, 0.4414], ["N", 0.3333, 0.1667, 0.4414], ["N", 0.5, 0.5, 0.4414], ["N", 0.6667, 0.8333, 0.4414], ["N", 0.5, 0.0, 0.4414], ["N", 0.6667, 0.3333, 0.4414], ["N", 0.8333, 0.6667, 0.4414], ["N", 0.8333, 0.1667, 0.4414], ["Ga", 0.0, 0.5, 0.3973], ["Ga", 0.1667, 0.8333, 0.3973], ["Ga", 0.0, 0.0, 0.3973], ["Ga", 0.1667, 0.3333, 0.3973], ["Ga", 0.3333, 0.6667, 0.3973], ["Ga", 0.3333, 0.1667, 0.3973], ["Ga", 0.5, 0.5, 0.3973], ["Ga", 0.6667, 0.8333, 0.3973], ["Ga", 0.5, 0.0, 0.3973], ["Ga", 0.6667, 0.3333, 0.3973], ["Ga", 0.8333, 0.6667, 0.3973], ["Ga", 0.8333, 0.1667, 0.3973], ["N", 0.1667, 0.6667, 0.3829], ["N", 0.3333, 1.0, 0.3829], ["N", 0.1667, 0.1667, 0.3829], ["N", 0.3333, 0.5, 0.3829], ["N", 0.5, 0.8333, 0.3829], ["N", 0.5, 0.3333, 0.3829], ["N", 0.6667, 0.6667, 0.3829], ["N", 0.8333, 1.0, 0.3829], ["N", 0.6667, 0.1667, 0.3829], ["N", 0.8333, 0.5, 0.3829], ["N", 0.0, 0.8333, 0.3829], ["N", 1.0, 0.3333, 0.3829], ["H", 0.3333, 1.0, 0.36], ["H", 0.1667, 0.1667, 0.36], ["H", 0.3333, 0.5, 0.36], ["H", 0.5, 0.8333, 0.36], ["H", 0.6667, 0.6667, 0.36], ["H", 0.6667, 0.1667, 0.36], ["H", 0.8333, 0.5, 0.36], ["H", 0.0, 0.8333, 0.36], ["H", 1.0, 0.3333, 0.36], ["Ga", 0.995, 0.4956, 0.9995], ["Ga", 0.163, 0.8295, 0.0005], ["Ga", 0.9954, 0.9934, 0.9988], ["Ga", 0.167, 0.3338, 0.0022], ["Ga", 0.3296, 0.6624, 0.9986], ["Ga", 0.3297, 0.1674, 0.0009], ["Ga", 0.4973, 0.5034, 0.0001], ["Ga", 0.6684, 0.8295, 0.9987], ["Ga", 0.5013, 0.9992, 0.9996], ["Ga", 0.6645, 0.3323, 0.0018], ["Ga", 0.831, 0.6615, 0.0026], ["Ga", 0.8283, 0.161, 0.0022], ["N", 0.1633, 0.6621, 0.0136], ["N", 0.3325, 0.9993, 0.013], ["N", 0.162, 0.1625, 0.0145], ["N", 0.3318, 0.5009, 0.0158], ["N", 0.499, 0.8296, 0.0128], ["N", 0.497, 0.3344, 0.0143], ["N", 0.6659, 0.6648, 0.015], ["N", 0.8302, 0.9959, 0.0147], ["N", 0.6639, 0.1661, 0.0155], ["N", 0.8316, 0.4953, 0.0158], ["N", 0.9985, 0.8295, 0.016], ["N", 0.9974, 0.3306, 0.0143], ["Ga", 0.1663, 0.6658, 0.0579], ["Ga", 0.3334, 0.9998, 0.0579], ["Ga", 0.1654, 0.1655, 0.0584], ["Ga", 0.3336, 0.5008, 0.0588], ["Ga", 0.5, 0.8324, 0.0574], ["Ga", 0.4997, 0.3342, 0.0584], ["Ga", 0.6665, 0.6668, 0.0585], ["Ga", 0.833, 0.9987, 0.0583], ["Ga", 0.6662, 0.1666, 0.0589], ["Ga", 0.8336, 0.4996, 0.059], ["Ga", 1.0, 0.8333, 0.0588], ["Ga", 0.9998, 0.3334, 0.0584], ["N", 0.0, 0.5, 0.0728], ["N", 0.1667, 0.8333, 0.0728], ["N", 0.0, 0.0, 0.0728], ["N", 0.1667, 0.3333, 0.0728], ["N", 0.3333, 0.6667, 0.0728], ["N", 0.3333, 0.1667, 0.0728], ["N", 0.5, 0.5, 0.0728], ["N", 0.6667, 0.8333, 0.0728], ["N", 0.5, 0.0, 0.0728], ["N", 0.6667, 0.3333, 0.0728], ["N", 0.8333, 0.6667, 0.0728], ["N", 0.8333, 0.1667, 0.0728], ["Ga", 0.0, 0.5, 0.1168], ["Ga", 0.1667, 0.8333, 0.1168], ["Ga", 0.0, 0.0, 0.1168], ["Ga", 0.1667, 0.3333, 0.1168], ["Ga", 0.3333, 0.6667, 0.1168], ["Ga", 0.3333, 0.1667, 0.1168], ["Ga", 0.5, 0.5, 0.1168], ["Ga", 0.6667, 0.8333, 0.1168], ["Ga", 0.5, 0.0, 0.1168], ["Ga", 0.6667, 0.3333, 0.1168], ["Ga", 0.8333, 0.6667, 0.1168], ["Ga", 0.8333, 0.1667, 0.1168], ["N", 0.1667, 0.6667, 0.1312], ["N", 0.3333, 1.0, 0.1312], ["N", 0.1667, 0.1667, 0.1312], ["N", 0.3333, 0.5, 0.1312], ["N", 0.5, 0.8333, 0.1312], ["N", 0.5, 0.3333, 0.1312], ["N", 0.6667, 0.6667, 0.1312], ["N", 0.8333, 1.0, 0.1312], ["N", 0.6667, 0.1667, 0.1312], ["N", 0.8333, 0.5, 0.1312], ["N", 0.0, 0.8333, 0.1312], ["N", 1.0, 0.3333, 0.1312], ["Ga", 0.1667, 0.6667, 0.1752], ["Ga", 0.3333, 1.0, 0.1752], ["Ga", 0.1667, 0.1667, 0.1752], ["Ga", 0.3333, 0.5, 0.1752], ["Ga", 0.5, 0.8333, 0.1752], ["Ga", 0.5, 0.3333, 0.1752], ["Ga", 0.6667, 0.6667, 0.1752], ["Ga", 0.8333, 1.0, 0.1752], ["Ga", 0.6667, 0.1667, 0.1752], ["Ga", 0.8333, 0.5, 0.1752], ["Ga", 0.0, 0.8333, 0.1752], ["Ga", 1.0, 0.3333, 0.1752], ["N", 0.0, 0.5, 0.1896], ["N", 0.1667, 0.8333, 0.1896], ["N", 0.0, 0.0, 0.1896], ["N", 0.1667, 0.3333, 0.1896], ["N", 0.3333, 0.6667, 0.1896], ["N", 0.3333, 0.1667, 0.1896], ["N", 0.5, 0.5, 0.1896], ["N", 0.6667, 0.8333, 0.1896], ["N", 0.5, 0.0, 0.1896], ["N", 0.6667, 0.3333, 0.1896], ["N", 0.8333, 0.6667, 0.1896], ["N", 0.8333, 0.1667, 0.1896], ["Ga", 0.0, 0.5, 0.2336], ["Ga", 0.1667, 0.8333, 0.2336], ["Ga", 0.0, 0.0, 0.2336], ["Ga", 0.1667, 0.3333, 0.2336], ["Ga", 0.3333, 0.6667, 0.2336], ["Ga", 0.3333, 0.1667, 0.2336], ["Ga", 0.5, 0.5, 0.2336], ["Ga", 0.6667, 0.8333, 0.2336], ["Ga", 0.5, 0.0, 0.2336], ["Ga", 0.6667, 0.3333, 0.2336], ["Ga", 0.8333, 0.6667, 0.2336], ["Ga", 0.8333, 0.1667, 0.2336], ["N", 0.1667, 0.6667, 0.248], ["N", 0.3333, 1.0, 0.248], ["N", 0.1667, 0.1667, 0.248], ["N", 0.3333, 0.5, 0.248], ["N", 0.5, 0.8333, 0.248], ["N", 0.5, 0.3333, 0.248], ["N", 0.6667, 0.6667, 0.248], ["N", 0.8333, 1.0, 0.248], ["N", 0.6667, 0.1667, 0.248], ["N", 0.8333, 0.5, 0.248], ["N", 0.0, 0.8333, 0.248], ["N", 1.0, 0.3333, 0.248], ["H", 0.3333, 1.0, 0.271], ["H", 0.1667, 0.1667, 0.271], ["H", 0.3333, 0.5, 0.271], ["H", 0.5, 0.8333, 0.271], ["H", 0.6667, 0.6667, 0.271], ["H", 0.6667, 0.1667, 0.271], ["H", 0.8333, 0.5, 0.271], ["H", 0.0, 0.8333, 0.271], ["H", 1.0, 0.3333, 0.271], ["N", 0.9778, 0.9476, 0.9585], ["Be", 0.3234, 0.9803, 0.6838], ["Be", 0.8761, 0.5661, 0.8796], ["O", 0.3249, 0.8451, 0.9235], ["Be", 0.8119, 0.5012, 0.9478], ["O", 0.4316, 0.111, 0.8525], ["O", 0.3225, 0.9555, 0.7197], ["Ti", 0.8102, 0.4672, 0.6922], ["N", 0.5678, 0.0847, 0.7532], ["O", 0.9656, 0.0335, 0.7366], ["O", 0.8504, 0.6506, 0.9612], ["Ti", 0.0018, 0.913, 0.8108], ["Be", 0.5272, 0.163, 0.8791], ["O", 0.5401, 0.3866, 0.9092], ["O", 0.6116, 0.5527, 0.7654], ["O", 0.152, 0.0015, 0.8503], ["O", 0.0447, 0.7108, 0.7184], ["O", 0.4477, 0.9541, 0.6705], ["Be", 0.3371, 0.22, 0.7015], ["N", 0.8377, 0.1882, 0.7625], ["Be", 0.7711, 0.9877, 0.8363], ["Ti", 0.0583, 0.2373, 0.8246], ["O", 0.8306, 0.5456, 0.8106], ["O", 0.0993, 0.2313, 0.7747], ["O", 0.5923, 0.6622, 0.907], ["O", 0.3746, 0.8632, 0.8007], ["Be", 0.3181, 0.7704, 0.8298], ["Be", 0.2175, 0.2326, 0.9465], ["O", 0.1414, 0.6325, 0.8264], ["O", 0.6853, 0.8179, 0.9568], ["Be", 0.4624, 0.5158, 0.8951], ["Be", 0.3645, 0.3756, 0.734], ["O", 0.1671, 0.8581, 0.671], ["N", 0.9461, 0.3177, 0.9123], ["Be", 0.6395, 0.8871, 0.7267], ["O", 0.967, 0.4566, 0.6728], ["O", 0.314, 0.4631, 0.9123], ["Be", 0.6194, 0.4446, 0.7424], ["Be", 0.929, 0.3178, 0.6936], ["Be", 0.6745, 0.0503, 0.9441], ["O", 0.7389, 0.046, 0.7169], ["Ti", 0.8547, 0.2917, 0.8741], ["Ti", 0.3502, 0.6308, 0.75], ["Be", 0.7182, 0.7902, 0.8909], ["Be", 0.5892, 0.6709, 0.9414], ["O", 0.503, 0.5134, 0.672], ["O", 0.4849, 0.5388, 0.9599], ["Be", 0.685, 0.9871, 0.8817], ["O", 0.2484, 0.329, 0.8203], ["O", 0.1244, 0.1738, 0.9182], ["Be", 0.8679, 0.8894, 0.7505], ["Be", 0.5005, 0.1739, 0.7682], ["N", 0.8783, 0.8247, 0.7823], ["Be", 0.2843, 0.9857, 0.8556], ["O", 0.042, 0.3384, 0.7208], ["Ti", 0.0119, 0.3488, 0.7666], ["Be", 0.8329, 0.8877, 0.9405], ["Be", 0.7592, 0.0378, 0.6834], ["O", 0.8722, 0.1772, 0.6709], ["O", 0.9841, 0.3337, 0.8099], ["O", 0.3836, 0.6772, 0.6708], ["Be", 0.3277, 0.4986, 0.948], ["Ti", 0.0149, 0.6351, 0.7999], ["O", 0.6537, 0.38, 0.6688], ["O", 0.6554, 0.8941, 0.6703], ["N", 0.8789, 0.8912, 0.9041], ["O", 0.2199, 0.3916, 0.672], ["O", 0.4488, 0.4712, 0.8625], ["Be", 0.1049, 0.1615, 0.7441], ["O", 0.6584, 0.2299, 0.8117], ["Be", 0.4586, 0.9593, 0.7313], ["Be", 0.9798, 0.4841, 0.9205], ["Ti", 0.1305, 0.6558, 0.8696], ["Be", 0.6725, 0.3792, 0.8038], ["Be", 0.1784, 0.3537, 0.7057], ["Be", 0.7207, 0.1753, 0.7335], ["Be", 0.4743, 0.976, 0.9248], ["Be", 0.298, 0.9404, 0.7938], ["O", 0.6655, 0.357, 0.9599], ["O", 0.6793, 0.8594, 0.8641], ["O", 0.7939, 0.3113, 0.7122], ["Be", 0.4751, 0.1942, 0.8214], ["O", 0.4356, 0.7338, 0.8353], ["O", 0.5362, 0.0244, 0.9594], ["O", 0.9156, 0.7865, 0.8411], ["O", 0.1277, 0.8105, 0.9596], ["O", 0.4716, 0.3437, 0.7162], ["O", 0.6827, 0.2819, 0.8806], ["O", 0.6621, 0.9492, 0.8081], ["Be", 0.5672, 0.7295, 0.8431], ["O", 0.6262, 0.9959, 0.9119], ["O", 0.1251, 0.8371, 0.7953], ["O", 0.2184, 0.2365, 0.7192], ["O", 0.3686, 0.3599, 0.7679], ["N", 0.5236, 0.368, 0.8201], ["O", 0.8927, 0.6581, 0.6695], ["O", 0.4685, 0.1133, 0.912], ["Be", 0.3888, 0.3709, 0.8356], ["Be", 0.5069, 0.4025, 0.7842], ["O", 0.0678, 0.2977, 0.8651], ["Be", 0.0429, 0.0069, 0.9248], ["O", 0.7165, 0.525, 0.7154], ["O", 0.1982, 0.3481, 0.9613], ["O", 0.7326, 0.541, 0.8656], ["Be", 0.2081, 0.8079, 0.724], ["Ti", 0.6663, 0.7134, 0.7835], ["O", 0.6019, 0.3374, 0.7677], ["Be", 0.3736, 0.5347, 0.6827], ["O", 0.2243, 0.49, 0.7733], ["Ti", 0.6784, 0.1073, 0.7879], ["O", 0.1419, 0.9481, 0.9113], ["O", 0.3347, 0.1338, 0.6742], ["O", 0.7784, 0.1096, 0.8595], ["Be", 0.8983, 0.2966, 0.9465], ["O", 0.0123, 0.713, 0.8827], ["Ti", 0.5013, 0.2592, 0.9362], ["O", 0.23, 0.6973, 0.7413], ["Ti", 0.0149, 0.8848, 0.878], ["O", 0.936, 0.043, 0.8257], ["O", 0.8145, 0.1529, 0.9604], ["Ti", 0.1254, 0.3305, 0.9031], ["O", 0.4904, 0.721, 0.7773], ["O", 0.2684, 0.834, 0.8592], ["O", 0.3049, 0.6281, 0.9575], ["N", 0.6471, 0.6595, 0.8244], ["Be", 0.864, 0.0903, 0.7386], ["O", 0.9925, 0.5228, 0.7662], ["Be", 0.5859, 0.5053, 0.8444], ["Be", 0.0694, 0.6157, 0.7394], ["O", 0.7144, 0.8289, 0.7436], ["O", 0.8372, 0.4996, 0.9131], ["O", 0.942, 0.4509, 0.9585], ["Be", 0.9823, 0.8002, 0.956], ["Be", 0.7863, 0.6406, 0.8329], ["Be", 0.6805, 0.4222, 0.8911], ["Be", 0.4922, 0.822, 0.8043], ["Be", 0.4818, 0.8332, 0.683], ["Be", 0.0306, 0.749, 0.6859], ["O", 0.3457, 0.5052, 0.7197], ["O", 0.4856, 0.836, 0.7201], ["O", 0.9479, 0.4805, 0.8639], ["O", 0.1402, 0.5871, 0.9091], ["Be", 0.2519, 0.3618, 0.7847], ["O", 0.3807, 0.1021, 0.7922], ["Be", 0.2096, 0.8808, 0.9302], ["Be", 0.2628, 0.6902, 0.9311], ["Be", 0.5743, 0.446, 0.6909], ["O", 0.3329, 0.1997, 0.9583]]}, "definitions": "The barrier for holes is the channel's valence edge less the insulator's, and that for electrons is the insulator's conduction edge less the channel's. By our own rule, the glass's valence edge passes over one filled level for every 20 anions, which in oxides usually puts it 0.2 to 0.7 eV under the highest, and with nitrogen can put it further. Its conduction edge passes over up to as many empty levels that are spread over fewer than ten atoms.", "run_times": ["r²SCAN and HSE06 on the channel's crystal (4 atoms): 11 s on 16 vCPUs (Intel Xeon).", "melt, quench and vibrations of the glass with PET-MAD, 6 runs (139 atoms): 2,732 to 3,923 s each on 4 vCPUs (AMD EPYC, Intel Xeon).", "r²SCAN relaxation of the glass in the DFT code, 6 runs (139 atoms): 199 to 431 s each on 16 vCPUs (AMD EPYC, Intel Xeon).", "levels of the glass in the DFT code, once with HSE06 and twice with dielectric-dependent PBE0, 6 runs (139 atoms): 222 to 507 s each on 16 vCPUs (AMD EPYC, Intel Xeon).", "melt and quench of the insulator on the channel with PET-MAD, 10 runs (316 atoms): 957 to 1,997 s each on 16 vCPUs (AMD EPYC, Intel Xeon).", "r²SCAN relaxation of the stack in the DFT code, 10 runs (406 atoms): 292 to 930 s each on 16 vCPUs (AMD EPYC, Intel Xeon)."]}